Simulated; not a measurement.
{"formula": "In3AlP4", "space_group": "P-43m", "property": "piezoelectric response", "method": {"name": "r²SCAN, from the Berry phases and stresses of strained cells, the Born charges and the vibrations at Γ, at 0 K", "program": "dft", "known_error": "In our tests of r²SCAN on three crystals like wurtzite, d₃₃ was 2 to 20% from the measured one, and a soft crystal's coefficients, or those whose electrons' and atoms' parts largely cancel, can be much further off."}, "notes": ["The coefficients are the independent ones of one domain, in Voigt's notation, with x along a and y in the plane of a and b. e is for a held strain, and d for a free crystal.", "The remaining notes are on the crystal's structure and ground state.", "The gap in r²SCAN is typically 20 to 30% too narrow, by our tests."], "caution": "Some of these results are doubtful; see the notes after them.", "values": {"largest_longitudinal_e_C_per_m2": 0.02, "largest_longitudinal_d_pC_per_N": 0.2, "largest_shear_d_pC_per_N": 0.3, "size_of_hydrostatic_d_pC_per_N": 0.0, "largest_longitudinal_g_mV_m_per_N": 1.8, "largest_thickness_coupling_k2_percent": 0.0, "largest_shear_thickness_coupling_k2_percent": 0.0, "largest_clamped_film_e31f_C_per_m2": 0.02, "largest_harvesting_figure_GPa": 0.0, "e_C_per_m2": {"e14": 0.02}, "d_pC_per_N": {"d14": 0.3}, "elastic_constants_GPa": {"C11": 107, "C12": 57.3, "C44": 49.9}}, "structure": {"cell": {"a": 5.793}, "sites": [["In", "3c", 0, 0.5, 0.5], ["Al", "1a", 0, 0, 0], ["P", "4e", 0.2385, 0.2385, 0.2385]], "relaxed_in": "r²SCAN", "starting_structure": "a calculated one from the Alexandria database"}, "ground_state": {"method": "r²SCAN", "program": "dft", "energy_above_hull_meV_per_atom": 9, "magnetic_order": "none"}, "notes_on_the_results": {"notes": ["The longitudinal e is largest in size along [111], at +0.02 C/m². Of that, −0.88 comes from the electrons with the atoms held, and +0.90 from the atoms' shifts.", "A plate's most nearly longitudinal thickness vibration has a coupling k² of under 0.1%, however the plate is cut. A shear thickness vibration's k² is under 0.1% in any cut.", "In a film that its substrate holds in the plane, the transverse coefficient e₃₁,f, which is the charge on its faces for a stretch in the plane, is up to 0.02 C/m² in size, with the film's normal along [001]. The harvesting figure e₃₁,f²/ε is under 0.1 GPa.", "In size, the largest longitudinal d is 0.2 pC/N, along [111]. The largest voltage coefficient g of a plate with electrodes on its faces, which is d over the free crystal's permittivity, both along its normal, is 1.8 mV m/N, along [111]. The largest shear coefficient of any cut is 0.3 pC/N in size, with the field along [001], and the shear in the plane normal to the field. The crystal isn't polar, so an equal pressure on all sides gives no polarisation.", "No total e here reaches 0.1 C/m², and two programs' values can differ by 0.02 C/m², so e and the figures that follow from it are rough."]}, "run_times": {"this_property": ["r²SCAN DFPT Γ-point phonons, permittivity and Born charges with their ground state (8 atoms, 5×5×5 k-mesh, 6×6×6 k-mesh for the field's response in a reduced basis): 2.6 min on 16 vCPUs (Intel Xeon).", "r²SCAN single point with Berry-phase polarisation, 3 runs (8 atoms, 6×6×6 k-mesh): 12 to 21 s each on 4 vCPUs (AMD EPYC), summing to 53 s.", "Together these used 46 vCPU-minutes."]}}